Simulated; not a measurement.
{"formula": "CdSiAsP", "space_group": "Cc", "property": "self-trapping of a carrier as a small polaron", "of": {"carrier": "electron"}, "method": {"name": "r²SCAN supercell at one k-point, searched from several distortions in PBEsol, with the carrier's self-interaction avoided by taking its energy from an orbital of the distorted, neutral cell and its forces from a run with a twentieth of it", "program": "VASP 6.6.1, with our DFT code for the permittivities", "known_error": "In 34 cases in oxides and halides, of which only three were free holes, it agreed with measurement on whether a carrier traps itself."}, "notes": ["A starting distortion around a single atom was calculated for Si and Cd, and for no other element.", "The remaining notes are on the crystal's structure and ground state.", "The gap in r²SCAN is typically 20 to 30% too narrow, by our tests."], "values": {"trapping_energy_eV": 0.0}, "structure": {"cell": {"a": 8.217, "b": 8.213, "c": 6.694, "beta": 127.05}, "sites": [["Cd", "4a", 0, 0.1332, 0], ["Si", "4a", 0.0128, 0.38, 0.5], ["As", "4a", 0.1545, 0.1443, 0.7493], ["P", "4a", 0.1121, 0.3991, 0.251]], "relaxed_in": "r²SCAN", "starting_structure": "a calculated one from the Open Quantum Materials Database"}, "ground_state": {"method": "r²SCAN", "program": "our DFT code", "energy_above_hull_meV_per_atom": 3, "magnetic_order": "none"}, "notes_on_the_results": {"notes": ["The supercell has 48 atoms, and its images lie 10.6 Å apart. In that cell, at one mean-value k-point, away from Γ, VASP relaxed three starting distortions with PBEsol, in which none bound the electron, and then the likeliest of them with r²SCAN. In r²SCAN, at that k-point, the undistorted cell's lowest empty orbital is 35% on Si, 29% on As, 20% on Cd and 17% on P, counting only what lies within spheres about the atoms, which would miss much of it if it is s-like.", "No self-trapped electron was found. From the likeliest starting structure it spread too far to count as localised in both functionals, even when the forces that it exerts on the atoms were artificially increased. So the trapping energy is given as 0. A large polaron, wider than the cell, isn't ruled out."]}, "run_times": {"this_property": ["Our DFT code, r²SCAN single point (8 atoms, 60 k-points): 10 s on 4 vCPUs (AMD EPYC).", "Our DFT code, r²SCAN DFPT Γ-point phonons, permittivity and Born charges with their ground state (8 atoms, 128 k-points, further k-points of its own for the field's response): 90 s on 16 vCPUs (AMD EPYC)."]}}